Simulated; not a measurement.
{"material": "amorphous SiO₂/largely crystalline HfO₂ with an oxide layer of 75% Ge and 25% Gd", "family": "dipole layers between amorphous silica and largely crystalline hafnia", "design": {"dopant": "Gd", "codopant": "Ge", "share": 75}, "added_cations_1e14_per_cm2": {"Gd": 1.81, "Ge": 5.44}, "method": "Learned potentials made this structure. NEP89 quenched the two films, and PET-MAD relaxed them, and then, with every mass set to 25 u, melted the middle of the stack at 5000 K, held it at 3200 K for 4.5 ps, cooled it to 1400 K in 9 ps and then to 100 K, and relaxed it. r²SCAN in VASP at 420 eV (PAW, Γ point, dipole correction) then relaxed it for up to 12 steps, towards 0.12 eV/Å. Atoms tagged 0 stayed where the potentials put them, and those tagged 2 moved as one body. A threshold shift is the vacuum step of a blank, which is the same stack with a layer of HfO₂, less this stack's. The learned potential is poor for open 4f shells, so it melted Y in place of Gd, and only the DFT relaxation tells the two apart. There Gd is trivalent, with its 4f electrons held in the core, so their levels are left out of the gap. Our DFT code has no PAW file of Eu, Gd or Yb with 4f in the core, so VASP calculated these cells. The undoped ones are our DFT code's.", "check_against_measurements": "This method missed its check: for six elements, differences between mean shifts were 0.32 V off, where 0.25 was allowed and predicting no change gives 0.44. That supports a large change's direction, and not its size. The other quantities are unchecked. Measured with Gd alone, in other stacks: about −0.35 V from a cap of unknown dose, though +0.11 V without the gate's silicon overlayer (Caraveo-Frescas et al., Applied Physics Letters, 2012). No measured shift was compared for Ge.", "limits": "There is no silicon channel, gate metal or fixed charge, and the layer was put at the interface by hand. The potentials have no explicit long-range electrostatics. PET-MAD's energies favour large dipoles more than r²SCAN's do, so it probably exaggerates differences between layers. The slab's free faces can set its gap. The melt's height is fixed by an assumed volume for each oxide, which the added thickness mostly repeats.", "note": "This is one small glass. Its step scatters from glass to glass by 0.6 to 1.2 V, depending on the layer, so only the mean of many is a prediction. A state's shares are of its weight inside VASP's PAW spheres, and another division would give other shares.", "zero_of_the_shifts": "The blank only adds HfO₂ to HfO₂, which should shift nothing, yet its vacuum step lies 0.26 ± 0.05 V from that of the stack with no layer, for an unknown cause. So the zero of these shifts is unsure by about that much, and those from the blank were mostly more negative than the measured ones. This layer's mean shift is negative from the blank and positive from the stack with no layer, so the calculation doesn't show which way it moves a threshold.", "threshold_shift_of_all_cells_V": {"mean": -0.176, "standard_error": 0.08, "cells": 125, "mean_from_the_stack_with_no_layer": 0.092}, "r2SCAN": {"vacuum_step_hafnia_less_silica_eV": -1.131, "slab_gap_eV": 3.296, "highest_filled_state_shares": {"O": 0.94, "Si": 0.0, "Hf": 0.01, "Ge": 0.05, "Gd": 0.0}, "lowest_empty_state_shares": {"O": 0.47, "Si": 0.05, "Hf": 0.09, "Ge": 0.34, "Gd": 0.06}, "threshold_shift_V": -0.297, "largest_force_left_eV_per_angstrom": 0.287, "dopants": {"Gd": {"effective_coordination_number": 5.12, "oxygen_bond_angstrom": 2.298, "share_of_its_oxygens_on_Si": 0.38, "share_of_its_oxygens_on_Hf": 0.23}, "Ge": {"effective_coordination_number": 4.0, "oxygen_bond_angstrom": 1.773, "share_of_its_oxygens_on_Si": 0.2, "share_of_its_oxygens_on_Hf": 0.4}}, "Si_O_Si_bridges": 45, "oxygens_on_one_Si": 7, "O_O_bonds": 0}, "structure_from_the_learned_potentials": {"cell_angstrom": [10.5, 10.5, 29.0], "elements": "O Si Si Si O O O Si O O O Si Si O Si O Si Si Si O Si O O Si O O O Si Si O O O O O Si O O Si O O Si O O O O Si O O Si O O O O Si O Si O O O Si Si O O Si O O O O O O O O O O O O O O O Hf O O O Hf O O O Hf O O Hf O Hf O O O O Hf O O O Hf O O Hf O O Hf Hf Hf O O O Hf O Hf O O O O O Hf Hf Hf Hf O O O Hf Hf O O Hf O O O Hf Hf Hf O Hf O O O O Ge O O O O Ge O O Ge O Gd O O Ge Ge O Gd O O O O Ge", "tags": "00111100000110111001000110100110001110100111110011010100111110001101111012212111111212121221211121122221122121122121221212122111122212221121222111111111111111111111111", "positions_angstrom": [[3.377, 3.662, 5.845], [4.443, 4.417, 6.829], [7.199, 6.612, 8.974], [3.765, 1.651, 13.514], [1.311, 6.577, 16.814], [2.173, 8.939, 11.692], [4.053, 10.207, 8.294], [3.452, 9.07, 7.291], [10.32, 10.194, 5.659], [0.429, 7.787, 6.942], [9.6, 4.135, 7.157], [3.702, 9.271, 12.222], [4.752, 0.364, 9.627], [0.727, 4.237, 5.202], [4.39, 4.578, 12.464], [4.283, 1.898, 9.832], [0.954, 7.955, 11.308], [1.226, 7.245, 8.291], [0.24, 4.218, 8.275], [3.142, 4.068, 17.034], [5.361, 7.169, 6.774], [0.87, 9.965, 8.114], [9.397, 2.346, 5.168], [8.423, 8.255, 11.228], [0.728, 1.127, 10.108], [4.699, 8.564, 6.387], [8.238, 1.965, 10.643], [9.644, 3.925, 5.57], [10.428, 0.563, 8.789], [9.984, 2.342, 15.173], [9.022, 10.426, 9.268], [4.219, 6.012, 6.706], [7.773, 5.666, 7.801], [6.551, 6.678, 5.782], [1.391, 2.185, 11.204], [4.208, 4.454, 10.878], [9.922, 3.791, 9.61], [0.819, 9.331, 6.614], [4.34, 3.181, 13.18], [2.749, 7.837, 8.129], [1.814, 3.294, 6.048], [8.232, 7.646, 9.701], [2.448, 1.739, 12.352], [5.31, 0.975, 13.429], [5.882, 5.3, 12.574], [3.018, 2.493, 16.605], [6.019, 4.172, 6.437], [0.948, 5.666, 8.387], [7.809, 0.428, 10.22], [6.376, 0.426, 9.469], [9.992, 1.498, 7.536], [7.701, 7.071, 12.163], [1.41, 1.772, 5.638], [3.675, 3.388, 9.779], [2.364, 9.515, 6.163], [7.235, 5.285, 6.292], [4.657, 8.142, 12.786], [2.11, 3.273, 10.221], [0.759, 7.771, 9.73], [9.215, 3.226, 10.967], [7.215, 5.576, 11.664], [4.112, 3.984, 8.354], [5.928, 7.349, 8.301], [10.37, 1.303, 5.954], [6.723, 5.596, 10.141], [0.028, 2.863, 11.913], [1.483, 3.366, 7.646], [7.729, 9.727, 11.344], [4.352, 10.078, 10.976], [8.494, 4.529, 11.733], [3.488, 5.572, 13.405], [8.346, 4.826, 5.175], [9.575, 8.02, 15.082], [3.348, 5.289, 22.014], [10.347, 0.038, 22.011], [8.418, 1.355, 20.244], [6.846, 7.816, 21.824], [5.025, 3.902, 19.46], [3.495, 6.56, 18.267], [3.138, 7.962, 19.715], [5.185, 6.853, 20.126], [9.891, 1.474, 18.228], [5.25, 5.379, 16.164], [10.348, 3.815, 23.4], [1.46, 8.976, 19.309], [8.596, 2.521, 23.772], [0.017, 4.454, 18.408], [1.597, 1.152, 22.294], [2.711, 7.754, 14.65], [5.096, 7.774, 23.78], [3.348, 3.813, 23.397], [6.745, 1.322, 18.152], [5.099, 1.15, 22.294], [8.618, 6.534, 20.168], [1.5, 6.514, 20.073], [5.127, 1.41, 20.218], [3.346, 2.562, 21.811], [8.334, 0.147, 18.623], [6.905, 6.524, 18.225], [1.601, 4.961, 23.831], [3.347, 0.035, 22.008], [8.597, 6.407, 22.311], [1.596, 2.521, 23.765], [7.844, 0.043, 14.408], [1.883, 5.241, 18.157], [8.598, 10.218, 23.828], [10.348, 5.291, 22.018], [7.024, 7.84, 19.723], [10.346, 9.07, 23.407], [0.098, 1.009, 16.338], [9.63, 7.19, 17.901], [5.097, 2.52, 23.766], [10.34, 2.566, 21.813], [8.642, 5.3, 18.293], [5.098, 4.96, 23.83], [10.394, 7.885, 19.656], [10.338, 7.818, 21.825], [8.594, 7.775, 23.786], [1.303, 10.104, 15.58], [6.846, 2.564, 21.812], [3.97, 1.727, 17.741], [8.597, 1.154, 22.297], [6.768, 2.71, 19.635], [5.099, 6.402, 22.308], [6.849, 3.813, 23.399], [4.174, 9.53, 19.205], [6.701, 9.3, 18.355], [9.008, 10.081, 16.749], [5.087, 10.462, 17.819], [3.347, 9.069, 23.403], [6.849, 5.289, 22.016], [1.598, 10.216, 23.825], [0.004, 2.797, 19.645], [5.096, 10.216, 23.826], [1.594, 7.774, 23.778], [8.599, 4.962, 23.832], [5.198, 5.491, 18.254], [3.338, 2.35, 19.727], [6.847, 9.068, 23.406], [2.003, 3.819, 19.659], [1.597, 6.404, 22.308], [6.848, 0.036, 22.011], [3.345, 7.814, 21.823], [8.769, 9.12, 19.859], [8.518, 3.798, 19.71], [6.511, 4.13, 15.875], [7.873, 2.608, 13.304], [9.226, 5.262, 16.276], [0.552, 5.75, 14.475], [6.249, 2.422, 15.562], [8.229, 9.147, 15.423], [4.149, 9.671, 16.228], [6.993, 4.072, 17.63], [1.957, 6.446, 13.712], [3.269, 1.942, 15.09], [9.312, 4.053, 14.195], [1.566, 2.083, 17.125], [7.321, 5.03, 14.638], [6.86, 1.507, 14.101], [10.233, 6.709, 16.094], [6.799, 8.208, 15.503], [5.618, 6.895, 14.371], [1.599, 1.406, 20.182], [3.275, 10.284, 13.552], [9.95, 8.429, 11.739], [1.336, 6.575, 12.068], [2.816, 9.468, 15.123]]}, "structure_after_r2SCAN": {"cell_angstrom": [10.5, 10.5, 29.0], "elements": "O Si Si Si O O O Si O O O Si Si O Si O Si Si Si O Si O O Si O O O Si Si O O O O O Si O O Si O O Si O O O O Si O O Si O O O O Si O Si O O O Si Si O O Si O O O O O O O O O O O O O O O Hf O O O Hf O O O Hf O O Hf O Hf O O O O Hf O O O Hf O O Hf O O Hf Hf Hf O O O Hf O Hf O O O O O Hf Hf Hf Hf O O O Hf Hf O O Hf O O O Hf Hf Hf O Hf O O O O Ge O O O O Ge O O Ge O Gd O O Ge Ge O Gd O O O O Ge", "tags": "00111100000110111001000110100110001110100111110011010100111110001101111012212111111212121221211121122221122121122121221212122111122212221121222111111111111111111111111", "positions_angstrom": [[3.377, 3.662, 5.845], [4.443, 4.417, 6.829], [7.178, 6.588, 8.986], [3.719, 1.553, 13.427], [1.108, 5.97, 16.687], [2.091, 8.864, 11.608], [4.053, 10.207, 8.294], [3.452, 9.07, 7.291], [10.32, 10.194, 5.659], [0.429, 7.787, 6.942], [9.6, 4.135, 7.157], [3.595, 9.195, 12.162], [4.723, 0.33, 9.634], [0.727, 4.237, 5.202], [4.359, 4.47, 12.458], [4.232, 1.855, 9.837], [0.858, 7.906, 11.269], [1.226, 7.245, 8.291], [0.24, 4.218, 8.275], [3.237, 3.574, 17.259], [5.361, 7.169, 6.774], [0.87, 9.965, 8.114], [9.397, 2.346, 5.168], [8.372, 8.234, 11.227], [0.718, 1.115, 10.099], [4.699, 8.564, 6.387], [8.225, 1.963, 10.434], [9.644, 3.925, 5.57], [10.428, 0.563, 8.789], [9.659, 1.72, 15.01], [9.028, 10.379, 9.24], [4.219, 6.012, 6.706], [7.773, 5.666, 7.801], [6.551, 6.678, 5.782], [1.342, 2.178, 11.185], [4.22, 4.37, 10.871], [9.911, 3.849, 9.612], [0.819, 9.331, 6.614], [4.433, 3.051, 13.154], [2.749, 7.837, 8.129], [1.814, 3.294, 6.048], [8.204, 7.629, 9.699], [2.4, 1.71, 12.325], [5.149, 0.721, 13.214], [5.756, 5.364, 12.604], [2.85, 2.149, 16.514], [6.019, 4.172, 6.437], [0.948, 5.666, 8.387], [7.795, 0.397, 10.161], [6.338, 0.386, 9.459], [9.992, 1.498, 7.536], [7.699, 7.028, 12.148], [1.41, 1.772, 5.638], [3.653, 3.352, 9.759], [2.364, 9.515, 6.163], [7.235, 5.285, 6.292], [4.5, 8.044, 12.763], [2.08, 3.266, 10.214], [0.674, 7.766, 9.692], [9.142, 3.212, 10.888], [7.126, 5.559, 11.707], [4.112, 3.984, 8.354], [5.928, 7.349, 8.301], [10.37, 1.303, 5.954], [6.676, 5.591, 10.159], [-0.053, 2.826, 11.867], [1.483, 3.366, 7.646], [7.692, 9.717, 11.301], [4.273, 9.987, 10.927], [8.329, 4.397, 11.738], [3.291, 5.341, 13.332], [8.346, 4.826, 5.175], [9.533, 7.604, 14.943], [3.094, 4.694, 21.784], [10.093, -0.558, 21.78], [8.162, 0.794, 20.043], [6.593, 7.221, 21.593], [4.83, 3.328, 19.385], [3.25, 6.024, 18.101], [2.894, 7.398, 19.521], [4.947, 6.22, 19.937], [9.723, 1.0, 18.109], [5.046, 4.898, 15.955], [10.094, 3.22, 23.169], [1.22, 8.396, 19.117], [8.342, 1.926, 23.541], [-0.26, 4.023, 18.354], [1.343, 0.556, 22.063], [2.561, 7.468, 14.601], [4.842, 7.178, 23.549], [3.094, 3.218, 23.166], [6.561, 0.807, 17.954], [4.845, 0.555, 22.063], [8.355, 5.991, 19.945], [1.26, 5.944, 19.872], [4.847, 0.775, 19.928], [3.092, 1.967, 21.58], [8.147, -0.386, 18.425], [6.617, 5.981, 18.031], [1.347, 4.366, 23.6], [3.093, -0.56, 21.777], [8.343, 5.812, 22.08], [1.343, 1.926, 23.534], [7.524, -0.546, 14.186], [1.625, 4.712, 18.098], [8.344, 9.622, 23.597], [10.094, 4.696, 21.788], [6.751, 7.286, 19.498], [10.092, 8.475, 23.176], [-0.034, 0.638, 16.273], [9.365, 6.7, 17.698], [4.843, 1.924, 23.535], [10.086, 1.971, 21.582], [8.359, 4.782, 18.095], [4.844, 4.365, 23.599], [10.136, 7.336, 19.458], [10.084, 7.222, 21.594], [8.341, 7.179, 23.555], [1.336, 9.84, 15.703], [6.592, 1.969, 21.581], [3.547, 1.071, 17.57], [8.343, 0.559, 22.066], [6.548, 2.166, 19.443], [4.846, 5.807, 22.077], [6.595, 3.218, 23.168], [4.046, 8.847, 19.026], [6.518, 8.809, 18.189], [8.883, 9.68, 16.551], [4.917, 10.009, 17.785], [3.094, 8.474, 23.172], [6.595, 4.694, 21.785], [1.345, 9.621, 23.594], [-0.243, 2.333, 19.511], [4.842, 9.621, 23.595], [1.341, 7.179, 23.547], [8.345, 4.367, 23.601], [4.914, 4.879, 18.085], [3.085, 1.861, 19.532], [6.594, 8.473, 23.175], [1.696, 3.286, 19.581], [1.344, 5.808, 22.077], [6.594, -0.559, 21.78], [3.091, 7.219, 21.592], [8.55, 8.572, 19.643], [8.249, 3.258, 19.517], [6.302, 3.638, 15.661], [7.792, 2.07, 13.04], [9.046, 4.748, 16.13], [0.404, 5.349, 14.315], [6.159, 1.889, 15.414], [8.13, 8.684, 15.258], [4.196, 9.146, 16.038], [6.711, 3.544, 17.462], [1.753, 6.195, 13.624], [3.205, 1.796, 14.984], [9.204, 3.553, 14.052], [1.277, 2.105, 16.808], [7.214, 4.386, 14.441], [6.761, 1.051, 13.916], [10.034, 6.22, 15.97], [6.795, 7.64, 15.498], [5.113, 6.826, 14.514], [1.374, 0.868, 19.96], [3.08, 10.129, 13.508], [9.894, 8.432, 11.736], [1.193, 6.495, 11.994], [2.759, 9.202, 15.033]]}, "run_times": ["melt and quench of 2 cells with the learned potential PET-MAD, 64 runs (167 atoms): 2,115 to 6,260 s each on 4 vCPUs (AMD EPYC, Intel Xeon).", "r²SCAN relaxation in VASP, 127 runs (167 atoms): 898 to 16,058 s each on 16 vCPUs (AMD EPYC, Intel Xeon).", "HSE06 single point in VASP, 4 runs (167 atoms): 1,691 to 2,529 s each on 16 vCPUs (AMD EPYC).", "r²SCAN relaxation in VASP, with no result as it passed its time limit: 24,004 s on 16 vCPUs (AMD EPYC)."]}